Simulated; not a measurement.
{"fragment": "CH3NC", "formula": "C2H3N", "face": "Mo(321)", "about": "Part of a network of reactions for the thermal atomic layer deposition of Mo on itself. The slab was cut from the crystal at rev-vdW-DF2's lattice (a = 3.149 Å), and is 8.2 Å thick, with its lowest 45% of atoms held. It has narrow (110) terraces, between close-packed steps. In rev-vdW-DF2's tests of this slab with Cl, CO and an adatom, a finer k-mesh than the energies' moved an energy of adsorption by up to 0.02 eV (0.9%), a wider cell (where the site was the same) by 0.010 eV (0.5%), and more held layers by 0.007 eV (0.4%), where the percentages are of those energies' mean size.", "method": "Plane-wave PAW DFT. rev-vdW-DF2 made the structures and vibrations, from starts that learned potentials proposed, and r²SCAN+rVV10, optB88-vdW and RPBE are single points on those structures. optB88-vdW is close kin to rev-vdW-DF2, so their agreement shows little, and RPBE has no dispersion, so it binds large fragments too weakly. A star marks what is adsorbed. Each fragment is alone in its cell on a clean face, where a film that grows is crowded and rough. Energies are electronic, with no zero-point energy unless they say so. The slab is Mo66, with its lowest 30 atoms held, in a cell of 1.11 nm² by 25 Å, with a dipole correction. Its k-mesh is 2×2 shifted for structures and 3×3 for energies, which are extrapolated from a Gaussian smearing of 0.2 eV. Each energy had a search for lower electronic states. rev-vdW-DF2's also tested for a magnet, and the other methods have spin only where it found one. Free molecules and solids were relaxed in rev-vdW-DF2 too, in cells and meshes of their own, and each method has one cutoff for them and the slab. Atoms count as bonded within 1.22 times the sum of their covalent radii plus 0.1 Å, and hollows of different stacking aren't told apart. Wavenumbers are with the slab held still, so by the reduced mass the stretch of a bond to one of its atoms is too low, by up to about half where that atom is much the lighter.", "search": "The learned potential PET-MAD relaxed 112 starts, which were made by docking it at random sites. It then tried 64 changes to the lowest. Another learned potential relaxed 144 more starts. DFT relaxed 4 of the proposed structures.", "known_errors": ["Against 9 binding energies of H, O and small molecules on Ru, Rh and Ir, derived from measurements, the mean absolute error was 0.33 eV (29% of the mean size) in rev-vdW-DF2, 0.49 (43%) in r²SCAN+rVV10, 0.33 (29%) in optB88-vdW and 0.29 (25%) in RPBE. In rev-vdW-DF2, all of them were too strong. RPBE's error is mostly that of NH₃ and two alkanes, which it binds too weakly or not at all. In rev-vdW-DF2, 7 differences between them of over 0.2 eV (0.61 on average) were 25% off, and 100% had the right sign. So rev-vdW-DF2 missed our pass mark (0.2 eV and 25%, with differences under 50% off and 85% right in sign). Trends between faces are barely tested. No measured case had a halogen, a precursor or a large ligand, or was on Mo or a compound.", "A random 75 early fragments were searched again, about three times as hard and from another seed. In rev-vdW-DF2 that found a state over 0.1 eV lower (3% of a mean formation energy) in 6 of them, by at most 0.8 eV. The larger ones among them had had about 50 to 65 starts on PET-MAD, where later ones have 112."], "formation_energy_eV": {"reaction": "2 CH4(g) + NH3(g) → CH3NC* + 4 H2(g)", "rev-vdW-DF2": 1.07, "r²SCAN+rVV10": 1.3, "optB88-vdW": 1.09, "RPBE": 2.14, "range": "1.07 eV, 76% of their mean size (0.23 eV without RPBE)", "signs": "agree"}, "in_rev-vdW-DF2": {"bonded": "C to 4 Mo; N to 2 Mo", "bonds_to_the_slab_Å": {"C1–Mo(s)": [2.14, 2.15, 2.42, 2.44], "N2–Mo(s)": [2.16, 2.29]}, "own_bonds_Å": {"C1–N2": 1.41, "N2–C3": 1.47, "C3–H4": 1.1, "C3–H5": 1.1, "C3–H6": 1.1}, "bader_charge_e": -1.24, "bader_charges_e": {"C1": -0.46, "N2": -1.15, "C3": 0.32, "H4": 0.02, "H5": 0.01, "H6": 0.02}, "work_function_eV": {"clean": 4.45, "with_it": 4.18}, "d_band_centre_of_the_bonded_atoms_when_clean_eV": -0.19, "largest_move_of_a_slab_atom_Å": 0.17, "wavenumbers_cm-1": "91 146 170 230 278 307 397 569 883 1074 1111 1143 1384 1423 1433 2912 2975 3009", "poses_and_their_eV_above_it_on_the_structures_mesh": [["C to 4 Mo; N to 2 Mo", 0.0], ["C to 3 Mo; N to 2 Mo", 0.29]], "structure_Å": "C1 0.00 0.00 0.19; N2 -0.97 -0.38 1.13; C3 -0.70 -0.17 2.56; H4 0.27 -0.62 2.84; H5 -1.50 -0.64 3.16; H6 -0.66 0.91 2.78; Mo(s) -1.10 0.41 -1.60; Mo(s) 0.98 -1.50 -1.44; Mo(s) 1.78 0.89 -0.62; Mo(s) -0.99 -2.22 0.01; Mo(s) -3.01 -0.33 0.10"}, "run_times": ["a search for a fragment's poses with the learned potential PET-MAD (72 atoms): 398 s on 16 vCPUs (AMD EPYC).", "relaxations with a learned potential, and not DFT (72 atoms): 15 s on one shared H100.", "rev-vdW-DF2 relaxation of a slab, 5 runs (66 to 72 atoms): 29 to 343 s each on 16 vCPUs (AMD EPYC, Intel Xeon).", "rev-vdW-DF2 single point on a slab, with a search for lower electronic states, 3 runs (66 to 72 atoms): 16 to 479 s each on 16 vCPUs (AMD EPYC, Intel Xeon).", "r²SCAN+rVV10 single point on a slab, with a search for lower electronic states, 2 runs (66 to 72 atoms): 117 to 172 s each on 16 vCPUs (AMD EPYC).", "optB88-vdW single point on a slab, with a search for lower electronic states, 2 runs (66 to 72 atoms): 36 to 57 s each on 16 vCPUs (AMD EPYC).", "RPBE single point on a slab, with a search for lower electronic states, 2 runs (66 to 72 atoms): 34 to 44 s each on 16 vCPUs (AMD EPYC).", "rev-vdW-DF2 force constants of an adsorbate by finite differences in the DFT code (72 atoms): 1,236 s on 16 vCPUs (Intel Xeon)."]}